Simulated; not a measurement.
{"formula": "W0.5Ni1.5B", "space_group": "I4/mcm", "property": "random alloy", "of": {"alloy": "(W1-xNix)2B", "x": 0.75}, "method": {"name": "r²SCAN on a special quasirandom cell of 48 atoms, at 0 K and without the entropy of mixing", "program": "The DFT code, and icet 4.0 for the arrangement", "known_error": "We have no test on such alloys, and in our tests on eight alloys of two metals, the mixing energy missed the measured or fitted one by 17 meV per atom on average, and by 48 in Cu–Au."}, "notes": ["Neither end member was found to have moments, and the cell was calculated without spin."], "values": {"mixing_energy_meV_per_atom": 121.0, "interaction_parameter_eV_per_shared_site": 0.968, "formation_energy_eV_per_atom": -0.161, "density_g_per_cm3": 10.95, "volume_Å3_per_atom": 9.64, "volume_above_vegards_law_percent": 2.9}, "structure": {"cell": {"a": 5.142, "c": 4.376}, "sites": [[{"W": 0.25, "Ni": 0.75}, "8h", 0.1693, 0.6693, 0], ["B", "4a", 0, 0, 0.25]], "relaxed_in": "r²SCAN", "starting_structure": "one between the relaxed W2B and Ni2B, both begun in the structure of W2B, which is a measured one from the Crystallography Open Database"}, "ground_state": {"method": "r²SCAN", "program": "dft", "energy_above_hull_meV_per_atom": 180}, "notes_on_the_results": {"notes": ["Among measured and predicted phases the hull is of W2NiB2 (Immm), Ni3B (Pnma) and Ni2B (I4/mcm), and lies 59 meV per atom below the end members in this structure, from which the mixing energy is taken.", "The mixing energy takes the end members on the cell's own k-points, and would be 121.0 meV per atom with them on their usual meshes. In our tests on small cells of metals, the k-points left errors of up to 4 meV per atom in the mixing energy.", "The structure is the supercell's average, in W2B's symmetry, and the atoms lie up to 0.38 Å from its sites. A learned potential took the relaxation's first steps, and DFT finished it.", "The formation energy is relative to ferromagnetic fcc Ni, bcc W and α-rhombohedral B."]}, "run_times": {"this_property": ["r²SCAN single point, 5 runs (6 atoms): from 4 s (8×8×8 k-mesh, light settings) to 8 s (8×8×8 k-mesh, spin-polarised, light settings) on 4 vCPUs, summing to 29 s.", "r²SCAN relaxation, 2 runs (6 atoms): 5 s (8×8×8 k-mesh, 7 steps) and 12 s (11×11×11 k-mesh, 5 steps) on 4 vCPUs.", "r²SCAN single point with band energies (6 atoms, 576 k-points, bands at 248 k-points): 10 s on 4 vCPUs (Intel Xeon 6975P-C).", "r²SCAN single point with density of states (6 atoms, 256 k-points, 2,048-point k-mesh for the density of states): 5 s on 4 vCPUs (Intel Xeon 6975P-C).", "r²SCAN+SOC single point with density of states (6 atoms, 256 k-points, 2,048-point k-mesh for the density of states): 24 s on 4 vCPUs (Intel Xeon).", "The learned potential PET-OMat, first guess at the structure, which DFT may not use (6 atoms): 9 s on 4 vCPUs (AMD EPYC).", "r²SCAN single point, 14 runs: from 5 s (6 atoms, 720 k-points, light settings) to 16 s (12 atoms, 360 k-points, spin-polarised, light settings) on 4 vCPUs (AMD EPYC), summing to 2.2 min.", "r²SCAN single point (48 atoms, 6×6×6 k-mesh): 3.0 min on 16 vCPUs (AMD EPYC).", "r²SCAN relaxation, 3 runs (6 atoms): from 6 s (7×7×7 k-mesh, 2 steps) to 11 s (9×9×9 k-mesh, 9 steps) on 4 vCPUs (AMD EPYC), summing to 24 s.", "r²SCAN relaxation (48 atoms, 5×5×5 k-mesh, 7 steps): 3.9 min on 16 vCPUs (AMD EPYC).", "r²SCAN single point with band energies (6 atoms, 864 k-points, bands at 349 k-points): 13 s on 4 vCPUs (AMD EPYC).", "The learned potential PET-MAD, relaxations of the shaken end members, with the choice of their supercell (48 atoms): 44 s on 4 vCPUs (AMD EPYC).", "icet and the learned potential PET-MAD, search for a special quasirandom structure, and its relaxation to start DFT from (48 atoms): 48 s on 4 vCPUs (AMD EPYC).", "Together these used 2.2 vCPU-hours.", "Of these, the runs added for a random alloy's supercell (methods run: r²SCAN, a learned potential) used 2.2 vCPU-hours.", "A calculation may also rest on runs that weren't added for it.", "Its runs, timed or not, include those on its pure end members."]}}